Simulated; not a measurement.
{"formula": "Hf6PdSe2", "space_group": "P-62m", "property": "relaxed structure and formation energy", "method": {"name": "r²SCAN", "program": "dft", "known_error": "On compounds other than oxides and halides in our tests, it missed measured formation enthalpies by 0.06 eV per atom and volumes by 1.6% on average. Its competing phases and elements may have used any of our builds. Put on one zero, their energies agreed within 0.13 meV per atom in nine of ten, but about one magnetic run in fifty ended in another state."}, "notes": ["The values with spin–orbit coupling rest on a further run, with no atom moved. All the others leave it out.", "The hull is built from a list of measured and predicted phases of these elements, in the same method. Most of those were relaxed by a learned potential and then loosely by DFT, which in a few left the potential's cell as it was.", "In our tests the cohesive energies of 22 transition metals missed by 0.4 eV per atom on average, and a compound carries its elements' errors in proportion.", "The states at the Fermi level are averaged over about 0.1 eV.", "A label such as Hf1 counts that element's sites, in the structure's order.", "The formation energy is relative to hcp Hf, fcc Pd (ferromagnetic in r²SCAN, unlike the real metal; the moments lower that metal by about 10 meV per Pd atom) and trigonal Se.", "Our list of phases has no other structure of this formula, so none was compared."], "values": {"formation_energy_eV_per_atom": -0.636, "energy_above_hull_meV_per_atom": 156, "cohesive_energy_eV_per_atom": 5.89, "band_gap_eV": 0.0, "states_at_fermi_level_per_eV_per_atom": 0.47, "unenhanced_sommerfeld_coefficient_mJ_per_K2_per_mol_of_atoms": 1.1, "density_g_per_cm3": 12.71, "volume_Å3_per_atom": 19.38, "magnetic_order": "none", "formation_energy_with_spin_orbit_eV_per_atom": -0.636, "band_gap_with_spin_orbit_eV": 0.0, "states_at_fermi_level_with_spin_orbit_per_eV_per_atom": 0.48, "dimensions_of_bonding": 3, "is_polar": false, "nearest_neighbours_Å": {"Hf–Pd": 2.63, "Hf–Se": 2.81}, "neighbours": {"Hf1": "4 Se at 2.89 Å, 8 Hf (2 at 3.05, 4 at 3.25 and 2 at 3.63 Å) and 1 Pd at 3.08 Å", "Hf2": "2 Pd at 2.63 Å, 2 Se at 2.81 Å and 10 Hf at 3.05 to 3.63 Å", "Pd": "9 Hf (6 at 2.63 and 3 at 3.08 Å)", "Se": "9 Hf (3 at 2.81 and 6 at 2.89 Å)"}, "shortest_distances_of_other_pairs_Å": {"Pd–Pd": 3.63}, "lowest_mixture_of_other_formulas": [{"formula": "Hf2Se", "space_group": "P6_3/mmc", "share_of_atoms": 0.667, "formation_energy_eV_per_atom": -0.932, "structure_is_from": "the Materials Project"}, {"formula": "Hf2Pd", "space_group": "I4/mmm", "share_of_atoms": 0.333, "formation_energy_eV_per_atom": -0.514, "structure_is_from": "the Materials Project"}], "energy_above_that_mixture_meV_per_atom": 156}, "structure": {"cell": {"a": 7.453, "c": 3.627}, "sites": [["Hf", "3f", 0.4137, 0, 0], ["Hf", "3g", 0.7435, 0, 0.5], ["Pd", "1a", 0, 0, 0], ["Se", "2d", "1/3", "2/3", 0.5]], "relaxed_in": "r²SCAN", "before_relaxation": {"source": "a guess, made by putting other elements into a known structure and scaling its cell", "space_group": "P-62m", "cell": {"a": 7.492, "c": 3.605}, "sites": [["Hf", "3f", 0.4076, 0, 0], ["Hf", "3g", 0.762, 0, 0.5], ["Pd", "1a", 0, 0, 0], ["Se", "2d", "1/3", "2/3", 0.5]]}}, "notes_on_the_results": {"notes": ["DFT reaches this structure both by itself and after a learned potential has taken the relaxation's first steps. No distortion of lower symmetry was looked for, except any that an order of spins or orbitals brings, so the crystal may be unstable against one.", "Through its 4 Se, Hf1 shares edges with 8 Hf, and corners with 16 Hf (Hf–Se–Hf 69 to 141°). Through its 2 Se, Hf2 shares edges with 2 Hf, and corners with 12 Hf (Hf–Se–Hf 69 to 141°). That count leaves out Pd.", "No lower state came from starting with parallel spins."]}, "run_times": {"relaxation_and_ground_state": ["The learned potential PET-MAD, first guess at the structure, which DFT may not use (9 atoms): 12 s on 4 vCPUs (AMD EPYC).", "r²SCAN single point, 6 runs (9 atoms): from 13 s (63 k-points, spin-polarised) to 41 s (250 k-points, spin-polarised, light settings) on 4 vCPUs, summing to 2.4 min.", "r²SCAN relaxation, 2 runs (9 atoms, 6 steps): 37 s (128 k-points) and 52 s (275 k-points) on 4 vCPUs (Intel Xeon).", "r²SCAN single point with band energies (9 atoms, 297 k-points, bands at 132 k-points): 62 s on 16 vCPUs (Intel Xeon).", "r²SCAN single point with density of states (9 atoms, 128 k-points, 1,024-point k-mesh for the density of states): 45 s on 4 vCPUs (Intel Xeon).", "r²SCAN+SOC single point with density of states (9 atoms, 128 k-points, 1,024-point k-mesh for the density of states): 34 s on 16 vCPUs (AMD EPYC).", "Together these used 45 vCPU-minutes."]}}